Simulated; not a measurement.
{"formula": "Li2CN2", "space_group": "I4/mmm", "property": "point defect", "of": {"defect": "N vacancy"}, "method": {"name": "r²SCAN supercell at one k-point, searched from several starting structures in PBEsol, corrected for its size, and set against HSE06's band edges", "program": "VASP 6.6.1, with our DFT code for the band edges and the permittivity, and pydefect 0.10.1 for the correction", "known_error": "Seven anion vacancies' levels were 0.6 eV from measured ones on average; formation energies were 0.5 eV off for Schottky and Frenkel pairs, nearly all in halides, and a like calculation of neutral oxygen vacancies was 0.8 eV off."}, "notes": ["Charges from +3 to −1 were calculated, in a supercell of 80 atoms whose images lie 10.3 Å apart. There, at one mean-value k-point, away from Γ, VASP relaxed nine defect structures with PBEsol, and then, with r²SCAN, the best at each charge that the defect held. A relaxation stops, often at its first step in the second functional, once it is predicted to gain under 4 meV more in the first or 8 meV in the second, and that gain is counted. One that runs out of steps may have up to 50 meV left. The size correction (after Kumagai and Oba) uses a static permittivity of 4.0 to 7.0 by axis.", "The remaining notes are on the crystal's structure and ground state.", "The gap in r²SCAN is typically 20 to 30% too narrow, by our tests."], "caution": "The crystal's structure or ground state is in some doubt; see the notes after the results.", "values": {"host_band_gap_eV": 4.89, "stable_charges": [1, 0, -1], "transition_levels": [{"charges": "+1/0", "above_valence_band_eV": 3.67, "below_conduction_band_eV": 1.23}, {"charges": "0/-1", "above_valence_band_eV": 4.71, "below_conduction_band_eV": 0.18}], "formation_energy_with_fermi_level_at_valence_band_top_eV": {"+1": -1.58, "0": 2.09, "-1": 6.8}, "formation_energy_with_fermi_level_in_mid_gap_eV": 0.87, "growth_for_these_energies": {"favours_the_defect": "most", "chemical_potentials_from_elements_at_0_K_eV": {"N": -1.79}, "in_equilibrium_with": ["elemental Li", "solid Li₄C₃ from OQMD"]}, "opposite_growth": {"chemical_potentials_from_elements_at_0_K_eV": {"N": -1.03}, "in_equilibrium_with": ["N₂ gas at 1000 K and 1 bar"], "adds_to_formation_energy_eV": 0.76}, "unpaired_electrons": {"+1": 0, "0": 1, "-1": 2}, "capture_of_a_carrier": {"charge_before": 0, "captures": "hole", "zero_phonon_line_eV": 3.66, "relaxation_energy_eV": 1.23, "mean_phonon_energy_meV": 129, "huang_rhys_factor": 9.5, "classical_barrier_to_nonradiative_capture_eV": 1.21, "emission_peak_if_radiative_eV": 2.44, "emission_width_at_300_K_eV": 0.95}}, "structure": {"cell": {"a": 3.656, "c": 8.705}, "sites": [["Li", "4d", 0, 0.5, 0.25], ["C", "2a", 0, 0, 0], ["N", "4e", 0, 0, 0.141]], "relaxed_in": "r²SCAN", "starting_structure": "a measured one from the Crystallography Open Database"}, "ground_state": {"method": "r²SCAN", "program": "our DFT code", "energy_above_hull_meV_per_atom": 0, "magnetic_order": "none"}, "notes_on_the_results": {"notes": ["Aligned by the mean electrostatic potential, HSE06's valence-band top lies 0.53 eV below r²SCAN's, and its conduction-band bottom 0.29 eV above r²SCAN's, whose gap is 4.07 eV with the supercell's settings. Unless it is said below, a deep level stays put while those edges move, so its depth changes by that edge's shift.", "At a charge of +1, its nearest C (at first 1.23 Å away) moves about 0.4 Å inwards. At a charge of 0, with one unpaired electron and 75% of the atoms' spin on one N and one C, its nearest C (at first 1.23 Å away) moves about 0.3 Å inwards. At a charge of −1, with two unpaired electrons and 73% of the atoms' spin on one N and one C, its nearest C (at first 1.23 Å away) moves about 0.35 Å inwards.", "At a charge of 0 the defect can capture a hole from the valence-band top, which frees 3.66 eV. The atoms then move, by 2.2 amu^½ Å in mass-weighted distance, and give 1.23 eV to phonons, so the emission peaks at 2.44 eV. Of that relaxation, 0.37 eV is the correction for the cell's size, mostly for the ions' polarisation beyond it. The motion and its forces are only those within the cell. By the forces that set off that motion, the phonons' mean energy is 129 meV, and so the Huang–Rhys factor is 9.5. That makes the band 0.94 eV wide at half its height in the cold, and 0.95 eV at 300 K. The two states' parabolas cross 1.2 eV up, which is the classical barrier to capture without light. Any error in HSE06's gap passes into these energies. Stiff modes rule the phonons' mean energy, so the Huang–Rhys factor is a lower bound. The hole is taken from its band's edge, though by this method it first traps itself in this crystal, by 0.26 eV, which would lower the zero-phonon line by as much. In our tests in GaN, this method's emission peaks were 0.15 to 0.9 eV too low.", "N₂ is taken as no richer than at 1000 K and 1 bar, and all else is at 0 K. With the Fermi level less than 1.58 eV above the valence-band top its energy is below zero, so it would form until it had pushed the Fermi level back.", "The level (0/−1) lies inside r²SCAN's own conduction band, and would leave the gap if it moved with that edge to HSE06's. Each charge's spin was chosen at a k-point that splits degenerate levels, and in PBEsol unless another came close there, so a higher one may be the true one. HSE06 often makes so wide a gap too narrow, by a few tenths of an eV or, in the widest, by over 2 eV, so levels may lie further from one edge or both than is given, and one just inside the true gap may be missed. The edges' error also passes into the formation energies of charged states, and of those with a shallow or localised carrier.", "The remaining notes are on the crystal's structure and ground state.", "Learned potentials relaxed some other structures of this formula and put them higher, and DFT didn't calculate them, so one may still be lower."]}, "run_times": {"this_property": ["Our DFT code, r²SCAN single point (5 atoms, 147 k-points): 4 s on 4 vCPUs (AMD EPYC).", "Our DFT code, HSE06 single point with band energies (5 atoms, 75 k-points, bands at 1 k-point): 4 s on 16 vCPUs (AMD EPYC).", "Our DFT code, r²SCAN single point with band energies (5 atoms, 432 k-points, bands at 4 k-points): 5 s on 4 vCPUs (AMD EPYC).", "Our DFT code, r²SCAN DFPT Γ-point phonons, permittivity and Born charges with their ground state (5 atoms, 147 k-points, further k-points of its own for the field's response): 12 s on 4 vCPUs (AMD EPYC).", "pydefect, finite-size charge corrections, 10 runs: 2 to 3 s each on 4 vCPUs (AMD EPYC), summing to 25 s.", "Its runs, timed or not, include those on the perfect crystal, and any on an element, but not those behind its hull of competing phases."]}}